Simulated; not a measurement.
{"formula": "Ni2CoSbO6", "space_group": "P1", "property": "band gap", "method": {"name": "HSE06, without phonons or spin–orbit coupling, but for the values that name the coupling", "program": "dft", "known_error": "In our tests on 44 magnetic insulators of 3d metals, HSE06 missed the measured gap, mostly an edge of absorption, by 0.7 eV on average, and was usually too wide."}, "notes": ["Whether the gap is direct is judged in the zone of the magnetic cell, which is twice as large as the crystal's primitive cell and folds its bands.", "That is with the moments along c, and is only an estimate, since a magnet's band edges may be other states in the two methods.", "The remaining notes are on the crystal's structure and ground state.", "r²SCAN+U can choose the wrong magnetic order, or give one to a crystal that really has none."], "structure": {"cell": {"a": 5.073, "b": 5.128, "c": 5.429, "alpha": 90.69, "beta": 117.16, "gamma": 119.72}, "sites": [["Ni", "1a", 0, 0, 0], ["Ni", "1a", 0.0108, 0.5026, 0.5168], ["Co", "1a", 0.5968, 0.7965, 0.3873], ["Sb", "1a", 0.6035, 0.2996, 0.9046], ["O", "1a", 0.1001, 0.4092, 0.1929], ["O", "1a", 0.1164, 0.1996, 0.7015], ["O", "1a", 0.5022, 0.9138, 0.6949], ["O", "1a", 0.5001, 0.0958, 0.1958], ["O", "1a", 0.7793, 0.699, 0.1957], ["O", "1a", 0.7861, 0.5869, 0.7043]], "relaxed_in": "r²SCAN+U (U = 2.4 eV on Ni and 2.3 eV on Co)", "starting_structure": "a calculated one from the Alexandria database"}, "values": {"band_gap_eV": 2.3, "gap_type": "indirect", "least_direct_gap_eV": 2.37, "band_gap_with_spin_orbit_eV": 2.28, "sizes_of_the_largest_moments_within_atomic_spheres_μB": {"Co": 3.04, "Ni": 1.71, "O": 0.2}}, "ground_state": {"method": "r²SCAN+U", "program": "dft", "energy_above_hull_meV_per_atom": 65, "band_gap_eV": 1.16, "band_gap_with_spin_orbit_eV": 1.14, "magnetic_order": "antiferromagnetic", "kind_of_order_is_decided_in_this_method": false}, "notes_on_the_results": {"notes": ["The gap with spin–orbit coupling is HSE06's, less the 0.02 eV that the coupling takes from the gap in r²SCAN+U on this structure."]}, "run_times": {"this_property": ["HSE06 single point with band energies (20 atoms, 32 k-points, bands at 4 k-points, spin-polarised): 2.0 min on 16 vCPUs (AMD EPYC)."]}}